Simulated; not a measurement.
{"formula": "ZnCO3", "space_group": "R-3c", "property": "the elastic constants, and the bulk, shear and Young's moduli", "method": {"name": "small strains, starting from the crystal as relaxed in r²SCAN", "program": "our DFT code", "run_in": "r²SCAN", "as_run": ["Our DFT code strained the relaxed crystal, in r²SCAN."], "by_quantity": ["bulk modulus: r²SCAN, Hill's mean"], "in_general": "The cell is strained slightly along each independent direction, its atoms are relaxed, and the elastic constants are read from the stresses, in the ground state's own method and magnetic order. The moduli are Hill's means for a dense polycrystal at 0 K. They say how a perfect crystal gives at first, and nothing of when it yields or breaks. Our DFT code, VASP or ABINIT gives the forces and stresses, and our own scripts fit the constants to them. Outside our DFT code they also relax the atoms, and they correct VASP's stress for its cutoff."}, "notes": ["Our DFT code strained the relaxed crystal, in r²SCAN."], "structure": {"cell": {"a": 4.651, "c": 14.962}, "sites": [["Zn", "6b", 0, 0, 0], ["C", "6a", 0, 0, 0.25], ["O", "18e", 0.2763, 0, 0.25]], "relaxed_in": "r²SCAN", "starting_structure": "a measured one from the Crystallography Open Database"}, "values": {"bulk_modulus_in_GPa": 136, "shear_modulus_in_GPa": 58, "Young's_modulus_in_GPa": 152}, "notes_on_the_results": {"notes": ["Elastic constants in GPa (atoms relaxed under strains of about 1%, x along a and y in the plane of a and b): C₁₁ = 267, C₁₂ = 119, C₁₃ = 83.6, C₃₃ = 165, C₄₄ = 45.1, C₁₄ = 8.4.", "A polycrystal, by Hill's mean: bulk modulus 136 GPa, shear modulus 58.0 GPa, Young's modulus 152 GPa, Poisson's ratio 0.31."]}, "run_times": {"this_calculation": ["Our DFT code, r²SCAN relaxation in a fixed cell for the elastic constants, 4 runs (10 atoms, 200 k-points): from 7 s (5 steps) to 24 s (4 steps) on 16 vCPUs, summing to 54 s."]}}